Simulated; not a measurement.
{"formula": "CdOH", "space_group": "C2/m", "property": "effective masses", "method": {"name": "r²SCAN+rVV10 without spin–orbit coupling or phonons, as the bare bands' conductivity masses, averaged over each edge's carriers at 300 K", "program": "The DFT code and BoltzTraP2 26.3.1", "known_error": "In our tests against HSE06 with spin–orbit coupling, r²SCAN's mean masses were 8% off for the electrons of 12 semiconductors and 13% off for the holes of nine, which were mostly too light."}, "notes": ["A carrier's mass is the harmonic mean over directions.", "The distance to the next band is the least at one k-point, among the states within 0.1 eV of the edge.", "Coordinates of k are in the reciprocal axes of the conventional cell.", "The remaining notes are on the crystal's structure and ground state.", "The gap of an oxide of Zn, Cd, In or tetravalent Sn in r²SCAN+rVV10 is often half the real one."], "values": {"electron_mass_mₑ": 0.43, "electron_masses_by_direction_mₑ": {"at 18° from c": 0.26, "at 18° from the normal to the bc plane": 0.53, "along b": 0.77}, "electron_mass_within_layers_mₑ": 0.63, "electron_density_of_states_mass_mₑ": 0.47, "effective_density_of_conduction_states_at_300_K_per_cm3": 8e+18, "conduction_bottom_at": "zone-boundary point k = (1, 0, −0.5)", "distance_to_the_next_conduction_band_eV": 3.31, "hole_mass_mₑ": 0.82, "hole_masses_by_direction_mₑ": {"along b": 0.49, "at 10° from the normal to the ab plane": 0.76, "at 10° from a": 3.3}, "hole_mass_within_layers_mₑ": 0.75, "hole_density_of_states_mass_mₑ": 1.6, "effective_density_of_valence_states_at_300_K_per_cm3": 5.2e+19, "valence_top_at": "near k = (0.02, 0.46, −0.5)", "distance_to_the_next_valence_band_eV": "over 3"}, "structure": {"cell": {"a": 11.684, "b": 3.547, "c": 4.276, "beta": 115.49}, "sites": [["Cd", "4i", 0.1027, 0, 0.2986], ["O", "4i", 0.3071, 0, 0.3416], ["H", "4i", 0.3209, 0, 0.1347]], "relaxed_in": "r²SCAN+rVV10", "starting_structure": "a calculated one from the Alexandria database"}, "ground_state": {"method": "r²SCAN+rVV10", "program": "dft", "energy_above_hull_meV_per_atom": 72, "magnetic_order": "none"}, "notes_on_the_results": {"notes": ["Holes, whose edge lies at a point near k = (0.02, 0.46, −0.5): 0.49 mₑ along b, 0.76 at 10° from the normal to the ab plane and 3.28 at 10° from a, with a harmonic mean of 0.82. Within the layers the mass runs from 0.49 mₑ along b to 1.59 at 18° from the normal to the bc plane, with a harmonic mean of 0.75. Their density-of-states mass, with all bands and valleys, is 1.62 mₑ. At the edge's own wavevector, the next band lies 3.50 eV lower. Among the states within 0.1 eV of the edge, that vertical distance falls to about 3.32 eV."]}, "run_times": {"this_property": ["r²SCAN+rVV10 single point with band energies, 2 runs (6 atoms, 288 k-points): 6 s (bands at 1 k-point) and 11 s (bands at 216 k-points) on 4 vCPUs (Intel Xeon).", "r²SCAN+rVV10 single point with band energies, 4 runs (6 atoms, 288 k-points): from 5 s (bands at 320 k-points) to 8 s (bands at 287 k-points) on 16 vCPUs (Intel Xeon), summing to 27 s.", "BoltzTraP2, band interpolation and Boltzmann transport (6 atoms, 2 bands, 718 irreducible k-points): 18 s on 4 vCPUs (Intel Xeon).", "Together these used 9.5 vCPU-minutes."]}}